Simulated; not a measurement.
{"formula": "FeAu5", "space_group": "P-62m", "property": "plasma frequency and Fermi velocity", "method": {"name": "r²SCAN", "program": "The DFT code and BoltzTraP2 26.3.1", "known_error": "In our tests on 28 metals, its plasma frequencies missed the measured ones by 13% in the median and were mostly too high, most of all in the magnets Fe and FeSn, at 1.7 and 2.6 times the measured."}, "notes": ["BoltzTraP2 interpolated the bands from 168 irreducible k-points. The sums over the Fermi surface are at 300 K, without spin–orbit coupling. The plasma frequency is Drude's, unscreened. All electrons are taken to have one mean free path λ, which isn't calculated. Correlations that make electrons heavier are left out.", "These are the figures of the magnetic order that is given, and can change much with that order.", "The remaining notes are on the crystal's structure and ground state.", "r²SCAN puts the magnetic metals Cr, Fe and Co too low in energy beside many of their compounds, so one that has been made can seem unstable, most of all where that element is among its competing phases.", "r²SCAN can give a metal moments that are too large, or that the real one lacks, and can choose the wrong order."], "caution": "The crystal's structure or ground state is in some doubt; see the notes after the results.", "structure": {"cell": {"a": 4.927, "c": 4.816}, "sites": [["Fe", "1a", 0, 0, 0], ["Au", "2c", "1/3", "2/3", 0], ["Au", "3g", 0.326, 0, 0.5]], "relaxed_in": "r²SCAN", "starting_structure": "a calculated one from the Alexandria database"}, "values": {"plasma_frequency_eV": 6.52, "rms_fermi_velocity_1e5_m_per_s": 8.51, "resistivity_times_mean_free_path_1e-16_ohm_m2": 11.6, "lowest_plasma_frequency_eV": 6.26, "highest_plasma_frequency_eV": 7.02, "resistivity_times_mean_free_path_along_best_axis_1e-16_ohm_m2": 9.7, "resistivity_times_mean_free_path_along_worst_axis_1e-16_ohm_m2": 12.9, "spin_polarisation_of_current_percent": 57}, "ground_state": {"method": "r²SCAN", "program": "dft", "energy_above_hull_meV_per_atom": 64, "magnetic_order": "ferromagnetic", "kind_of_order_is_decided_in_this_method": false}, "notes_on_the_results": {"notes": ["The plasma frequency is 6.26 eV in the ab plane and 7.02 along c, with a root mean square of 6.52.", "The resistivity times λ is 12.9 × 10⁻¹⁶ Ω m² in the ab plane and 9.70 along c, with a harmonic mean of 11.6.", "The mean plasma frequency is 5.78 eV for the majority spin and 3.03 eV for the minority spin, which add in squares. In these sums the two spins have 0.14 and 0.24 states per eV and atom, with root-mean-square velocities of 12.3 and 5.00 × 10⁵ m/s. With one relaxation time, the current's spin polarisation is 57%, in favour of the majority spin.", "The remaining notes are on the crystal's structure and ground state.", "The magnetic order is undecided, since the lowest states are too close to rank with confidence."]}, "run_times": {"this_property": ["r²SCAN single point with band energies (6 atoms, 10×10×10 k-mesh, bands at 84 k-points, spin-polarised): 72 s on 4 vCPUs (Intel Xeon).", "r²SCAN single point with band energies, 2 runs (6 atoms, 10×10×10 k-mesh, spin-polarised): 13 s (bands at 168 k-points) and 45 s (bands at 320 k-points) on 16 vCPUs.", "BoltzTraP2, band interpolation and Boltzmann transport, 2 runs (6 atoms, 10 bands): 14 s (84 irreducible k-points) and 15 s (168 irreducible k-points) on 4 vCPUs (AMD EPYC).", "Together these used 22 vCPU-minutes."]}}